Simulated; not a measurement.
{"formula": "RbMnBr3", "space_group": "P6_3cm", "property": "phonon spectrum", "method": {"name": "harmonic phonons by finite displacements in r²SCAN+U+rVV10", "program": "The DFT code for the forces and phonopy 4.13 for the interpolation, with our own scripts for the force constants and sums", "known_error": "In our tests of r²SCAN on magnetic insulators, mostly with a U, the highest optical frequency at Γ, without any longitudinal shift, was typically 1% from the measured one and at worst 35% (17 crystals), and the entropy, which lacks the spins' part, up to 22% too low (4)."}, "notes": ["The force constants are from frozen waves at 4 distinct wavevectors, on a superlattice that is at least 12 Å across.", "Its magnetic state has less symmetry than its space group, as has any distortion that comes with it, which can split modes, and where it makes two kinds of one named point, the softer is listed.", "The LO–TO splitting is from Born charges and ε∞ found by perturbation theory with PBEsol+U, on the crystal as relaxed in PBEsol+U, with a U of 3.9 eV on Mn, so the longitudinal modes and the highest frequency are less sure than the rest.", "The sums over the modes are given whether or not the crystal survives to each temperature, and leave out anharmonicity, thermal expansion and the spins' part.", "An instability between the calculated wavevectors could be missed, as could a weak one to a uniform strain.", "The Debye temperature is that of a Debye spectrum with the same mean frequency, and can lie far from the usual one, which rests on the sound waves.", "The dispersion's lines are in the reciprocal axes of the conventional cell, and run from Γ up to the wave that doubles the primitive cell. A point with * is interpolated, which is least sure for the lowest branches, and can make a real mode imaginary. At ζ = 0 the longitudinal modes have their shift for that direction. The moments make some equivalent directions unlike. Each line is only one of those, and its indices don't say which.", "The remaining notes are on the crystal's structure and ground state.", "In our tests on five chlorides and bromides, the gap in r²SCAN with a U was up to 1.5 eV too narrow.", "r²SCAN+U+rVV10 can choose the wrong magnetic order, or give one to a crystal that really has none."], "caution": "Some of these results are doubtful; see the notes after them.", "structure": {"cell": {"a": 12.806, "c": 6.483}, "sites": [["Rb", "6c", 0.3354, 0, 0], ["Mn", "2a", 0, 0, 0.1787], ["Mn", "4b", "1/3", "2/3", 0.2949], ["Br", "6c", 0.1668, 0, 0.4264], ["Br", "12d", 0.1673, 0.499, 0.5464]], "relaxed_in": "r²SCAN+U+rVV10 (U = 1.7 eV on Mn)", "starting_structure": "a calculated one from the Open Quantum Materials Database"}, "values": {"has_imaginary_modes": null, "highest_frequency_cm-1": 227, "optical_frequencies_at_gamma_cm-1": [8, 17, 23, 34, 35, 36, 36, 36, 36, 43, 43, 44, 45, 45, 45, 53, 53, 53, 57, 57, 57, 59, 59, 60, 60, 60, 66, 70, 70, 74, 75, 75, 76, 76, 77, 77, 78, 78, 78, 78, 81, 81, 81, 81, 82, 82, 84, 84, 97, 97, 97, 97, 99, 99, 119, 119, 119, 120, 124, 124, 125, 125, 128, 134, 135, 137, 138, 138, 139, 139, 140, 140, 140, 141, 142, 159, 161, 168, 191, 191, 206, 206, 207, 207, 215, 216, 227], "frequencies_at_zone_boundary_cm-1": {"M": [9, 10, 18, 23, 24, 28, 29, 31, 32, 36, 36, 38, 38, 39, 40, 40, 43, 50, 50, 52, 56, 56, 58, 58, 59, 59, 61, 61, 64, 70, 71, 72, 73, 75, 76, 76, 76, 78, 78, 78, 79, 79, 80, 80, 80, 81, 82, 82, 83, 84, 86, 93, 96, 97, 100, 100, 102, 115, 117, 119, 120, 120, 122, 128, 129, 133, 135, 135, 137, 138, 138, 139, 139, 140, 140, 141, 141, 142, 161, 163, 164, 192, 193, 193, 212, 216, 217, 221, 221, 222], "A": [25, 25, 25, 25, 38, 38, 38, 38, 39, 39, 43, 43, 46, 46, 46, 46, 50, 50, 53, 53, 53, 53, 57, 57, 58, 58, 58, 58, 58, 58, 62, 62, 62, 62, 62, 62, 82, 82, 85, 85, 86, 86, 86, 86, 87, 87, 91, 91, 91, 91, 96, 96, 96, 96, 102, 102, 102, 102, 104, 104, 104, 104, 107, 107, 107, 107, 149, 149, 150, 150, 157, 157, 166, 166, 166, 166, 168, 168, 168, 168, 181, 181, 181, 181, 193, 193, 193, 193, 213, 213], "L": [27, 27, 29, 29, 33, 33, 36, 36, 41, 41, 44, 44, 44, 44, 48, 48, 48, 48, 51, 51, 54, 54, 55, 55, 56, 56, 59, 59, 60, 60, 61, 61, 63, 63, 64, 64, 83, 83, 84, 84, 86, 86, 87, 87, 89, 89, 90, 90, 94, 94, 94, 94, 96, 96, 101, 101, 102, 102, 103, 103, 106, 106, 106, 106, 108, 108, 150, 150, 153, 153, 153, 153, 166, 166, 167, 167, 167, 167, 173, 173, 173, 173, 178, 178, 196, 196, 203, 203, 203, 203]}, "dispersion_cm-1": {"(ζ, 0, 0)": {"ζ = 0": [0, 0, 0, 8, 17, 23, 34, 35, 36, 36, 37, 38, 43, 43, 44, 45, 45, 45, 53, 53, 53, 57, 57, 59, 59, 60, 60, 61, 66, 70, 70, 70, 74, 75, 75, 76, 77, 77, 77, 78, 78, 79, 79, 81, 81, 81, 82, 82, 82, 84, 86, 97, 97, 97, 97, 99, 101, 119, 119, 119, 120, 124, 124, 125, 125, 128, 134, 135, 137, 138, 138, 139, 139, 140, 140, 140, 141, 142, 159, 161, 168, 191, 206, 206, 207, 207, 215, 216, 216, 227], "ζ = 1/4*": [6, 9, 12, 20, 21, 22, 32, 33, 35, 36, 36, 36, 37, 39, 43, 43, 48, 49, 52, 52, 55, 57, 57, 58, 59, 59, 60, 60, 66, 69, 71, 71, 74, 75, 75, 76, 76, 77, 78, 78, 78, 79, 79, 80, 80, 81, 81, 82, 84, 85, 86, 94, 95, 98, 99, 100, 101, 118, 118, 119, 120, 120, 121, 128, 128, 130, 135, 135, 137, 138, 138, 139, 139, 140, 140, 140, 141, 142, 160, 161, 166, 192, 197, 198, 211, 213, 216, 217, 219, 225], "ζ = 1/2": [9, 10, 18, 23, 24, 28, 29, 31, 32, 36, 36, 38, 38, 39, 40, 40, 43, 50, 50, 52, 56, 56, 58, 58, 59, 59, 61, 61, 64, 70, 71, 72, 73, 75, 76, 76, 76, 78, 78, 78, 79, 79, 80, 80, 80, 81, 82, 82, 83, 84, 86, 93, 96, 97, 100, 100, 102, 115, 117, 119, 120, 120, 122, 128, 129, 133, 135, 135, 137, 138, 138, 139, 139, 140, 140, 141, 141, 142, 161, 163, 164, 192, 193, 193, 212, 216, 217, 221, 221, 222]}, "(ζ, ζ, 0)": {"ζ = 0": [0, 0, 0, 8, 17, 23, 34, 35, 36, 36, 37, 38, 43, 43, 44, 45, 45, 45, 53, 53, 53, 57, 57, 59, 59, 60, 60, 61, 66, 70, 70, 70, 74, 75, 75, 76, 77, 77, 77, 78, 78, 79, 79, 81, 81, 81, 82, 82, 82, 84, 86, 97, 97, 97, 97, 99, 101, 119, 119, 119, 120, 124, 124, 125, 125, 128, 134, 135, 137, 138, 138, 139, 139, 140, 140, 140, 141, 142, 159, 161, 168, 191, 206, 206, 207, 207, 215, 216, 216, 227], "ζ = 1/3*": [10, 10, 18, 23, 24, 24, 28, 32, 32, 37, 38, 38, 39, 39, 42, 45, 45, 48, 49, 52, 52, 55, 58, 58, 59, 59, 59, 64, 68, 68, 72, 72, 74, 74, 76, 76, 77, 77, 78, 79, 79, 79, 79, 80, 80, 80, 82, 82, 84, 84, 85, 94, 96, 96, 100, 100, 102, 115, 116, 116, 121, 121, 122, 130, 130, 132, 135, 135, 137, 138, 139, 139, 139, 140, 140, 141, 141, 142, 162, 162, 163, 192, 192, 192, 214, 214, 215, 222, 222, 222], "ζ = 1/2": [9, 10, 18, 23, 24, 28, 29, 31, 32, 36, 36, 38, 38, 39, 40, 40, 43, 50, 50, 52, 56, 56, 58, 58, 59, 59, 61, 61, 64, 70, 71, 72, 73, 75, 76, 76, 76, 78, 78, 78, 79, 79, 80, 80, 80, 81, 82, 82, 83, 84, 86, 93, 96, 97, 100, 100, 102, 115, 117, 119, 120, 120, 122, 128, 129, 133, 135, 135, 137, 138, 138, 139, 139, 140, 140, 141, 141, 142, 161, 163, 164, 192, 193, 193, 212, 216, 217, 221, 221, 222]}, "(0, 0, ζ)": {"ζ = 0": [0, 0, 0, 8, 17, 23, 34, 35, 36, 36, 37, 37, 43, 43, 45, 45, 45, 51, 53, 53, 53, 57, 57, 57, 59, 59, 60, 60, 61, 66, 70, 70, 75, 75, 75, 76, 76, 77, 77, 78, 78, 79, 79, 81, 81, 81, 81, 82, 82, 84, 84, 97, 97, 97, 97, 99, 99, 119, 119, 119, 120, 124, 124, 125, 125, 128, 134, 135, 137, 138, 138, 139, 139, 140, 140, 140, 141, 159, 161, 168, 191, 191, 200, 206, 206, 207, 207, 215, 216, 227], "ζ = 1/4*": [14, 14, 28, 32, 32, 34, 34, 35, 36, 41, 41, 41, 43, 43, 45, 48, 49, 52, 52, 53, 54, 54, 56, 56, 58, 58, 61, 61, 61, 61, 62, 62, 66, 66, 67, 67, 67, 67, 74, 80, 80, 82, 82, 85, 85, 91, 91, 92, 92, 95, 95, 99, 99, 100, 100, 101, 101, 107, 108, 108, 108, 112, 114, 114, 115, 115, 141, 143, 147, 149, 149, 151, 151, 151, 151, 154, 155, 164, 165, 166, 184, 184, 197, 197, 197, 197, 203, 210, 210, 223], "ζ = 1/2": [25, 25, 25, 25, 38, 38, 38, 38, 39, 39, 43, 43, 46, 46, 46, 46, 50, 50, 53, 53, 53, 53, 57, 57, 58, 58, 58, 58, 58, 58, 62, 62, 62, 62, 62, 62, 82, 82, 85, 85, 86, 86, 86, 86, 87, 87, 91, 91, 91, 91, 96, 96, 96, 96, 102, 102, 102, 102, 104, 104, 104, 104, 107, 107, 107, 107, 149, 149, 150, 150, 157, 157, 166, 166, 166, 166, 168, 168, 168, 168, 181, 181, 181, 181, 193, 193, 193, 193, 213, 213]}}, "density_of_states": {"bin_width_cm-1": 20, "percent_of_modes": [1, 12, 18, 15, 16, 11, 3, 10, 6, 4, 5, 1]}, "mean_frequency_cm-1": 97, "mean_frequency_by_element_cm-1": {"Rb": 52, "Mn": 145, "Br": 96}, "debye_temperature_of_the_mean_frequency_K": 186, "widest_gap_cm-1": 0, "zero_point_energy_meV_per_atom": 18.0, "vibrational_free_energy_meV_per_atom": {"50 K": 16, "100 K": 7, "200 K": -26, "298 K": -70, "600 K": -251, "1000 K": -551}, "vibrational_entropy_J_per_K_mol_atoms": {"50 K": 10.6, "100 K": 23.0, "200 K": 38.6, "298 K": 48.2, "600 K": 65.4, "1000 K": 78.1}, "isochoric_heat_capacity_J_per_K_mol_atoms": {"50 K": 14.3, "100 K": 20.8, "200 K": 23.7, "298 K": 24.4, "600 K": 24.8, "1000 K": 24.9}, "isochoric_specific_heat_at_298_K_J_per_g_K": 0.321, "mean_on_site_force_constant_N_per_m": {"Rb": 15, "Mn": 79, "Br": 53}, "rms_displacement_along_one_axis_at_298_K_Å": null, "rms_displacement_along_one_axis_at_0_K_Å": null, "rms_displacement_by_axis_at_298_K_Å": null}, "ground_state": {"method": "r²SCAN+U+rVV10", "program": "dft", "energy_above_hull_meV_per_atom": 0, "magnetic_order": "antiferromagnetic"}, "notes_on_the_results": {"notes": ["The mode of 8 cm⁻¹ at Γ is within the calculation's noise of zero, and so might be imaginary.", "The optical frequencies at Γ are without the shift of the longitudinal modes, which takes none above the highest.", "The zone's boundary is listed only where a wave doubles the cell. The softest mode there has 74% of its kinetic energy on Br and 16% on Mn, and moves the atoms mostly along c.", "The spectrum has no gap wider than 6 cm⁻¹.", "A mode at Γ or on the zone's boundary is too soft, beside the calculation's noise, to be sure of its frequency or that it's real, so the displacements are unsettled and may be far off, and the sums at 50 to 200 K are less sure than the rest.", "The forces are those of its calculated antiferromagnetic order at 0 K."]}, "run_times": {"this_property": ["r²SCAN+U+rVV10 single point, 136 runs (spin-polarised): from 22 s (30 atoms, 16 k-points) to 2.1 min (60 atoms, 8 k-points) on 16 vCPUs, summing to 2.1 h.", "PBEsol+U single point (30 atoms, 16 k-points, spin-polarised): 35 s on 4 vCPUs (AMD EPYC).", "PBEsol+U single point (30 atoms, 45 k-points, spin-polarised): 35 s on 16 vCPUs (AMD EPYC).", "PBEsol+U relaxation (30 atoms, 16 k-points, spin-polarised, 5 steps): 25 s on 16 vCPUs (AMD EPYC).", "PBEsol+U single point with band energies, 2 runs (30 atoms, 45 k-points, spin-polarised): 42 s (bands at 13 k-points) and 96 s (bands at 33 k-points) on 16 vCPUs (AMD EPYC).", "PBEsol+U DFPT permittivity and Born charges with their ground state (30 atoms, 16 k-points, further k-points of its own for the field's response, spin-polarised): 2.2 min on 16 vCPUs (AMD EPYC).", "phonopy, phonon spectrum and thermal properties from given force constants (30 atoms): 11 s on 4 vCPUs (Intel Xeon).", "phonopy, phonon density of states from given force constants (30 atoms): 2 s on 4 vCPUs (Intel Xeon).", "phonopy, phonon dispersion from given force constants (30 atoms): 2 s on 4 vCPUs (Intel Xeon).", "Together these used 36 vCPU-hours."]}}